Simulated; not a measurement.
{"film": "amorphous HfAl₂O₅", "guest": "Au", "method": "Plane-wave PAW DFT in our DFT code, at Γ, in fixed periodic cells with one added atom of the guest. Many starts were proposed by a learned potential, and r²SCAN found every structure here, with a cutoff of 330 eV, coarse grids and a held total spin. Energies are single points at those structures, with a free spin and the program's search for lower electronic states, in r²SCAN, r²SCAN+rVV10 and PBEsol at 570 eV, and in HSE06 and DD-PBE0 at 510 eV. (The cutoffs are smooth, and the program's warnings quote their upper ends, 10% higher.) Another method may prefer another site, spin or path than r²SCAN's. DD-PBE0 is PBE0 with 1/ε∞ of exact exchange, here 0.3. A full shell with a wide gap was tested for a magnetic state only in r²SCAN. There is no spin–orbit coupling, and no thermal or zero-point term. A cell's highest filled and lowest empty Kohn–Sham levels are given where they lie at the guest, shifted for its images, which can put them outside the gap.", "cells": "The film is modelled by 6 periodic cells, with no surface, which were chosen from 8 for a low energy and a wide gap. First the learned potential PET-MAD-S 1.6 quenched them from the melt at a median rate of about 70 K/ps, with springs to keep hot anions from pairing. r²SCAN, in an earlier build of our DFT code, then aged each by keeping whichever of over 100 local disturbances lowered it, and r²SCAN+rVV10 relaxed it to zero stress. This record uses 2 of them.", "check_against_measurements": "We found no measured energy of solution or charge level to check these against. Ten ions' bonds in silica, two silicate glasses and As₂Se₃ were a mean of 3.7% from those in X-ray absorption, and mostly too long, which missed our mark of 3%. The measured ions have compensating charges nearby, which these lack, and six are in a glass of another composition.", "known_errors": "Cells scatter by a median 0.14 eV, and in 10 trials another seed's first search moved the stablest energy by a mean of 0.15 eV (each about 6% of a typical one), and at worst by 0.65 eV. In cells four times as large, 9 energies at charge +1 moved by a mean of 0.02 eV (about 1%), 16 at +2 by 0.10 eV (2%), and 10 at higher charges by 0.25 eV (5%), and at worst by 0.53 eV. About a tenth of charged sites have a potential that is centred away from the guest, and can be further off. VASP's r²SCAN, at the same structures, differed from 21 energies of solution by a mean of 0.04 eV (1.5%). A search twice as hard found a site over 0.1 eV lower for 16 of 81 charges, and ended that much higher for 3. Real films have rarer and deeper sites, and other defects, than a few small cells do, and their density may differ.", "film_alone": {"atoms_in_a_cell": {"Al": 28, "Hf": 14, "O": 70}, "density_g_per_cm3": 5.83, "r²SCAN_permittivity_at_Γ_as_a_median_of_three_cells": {"static": 13.56, "optical": 3.38}, "gap_at_Γ_eV": {"r²SCAN": 4.77, "r²SCAN+rVV10": 4.72, "PBEsol": 4.12, "HSE06": 5.89, "DD-PBE0": 7.15}}, "definitions": "An energy of solution is that of moving one atom from its own crystal (fcc Au, relaxed in each semilocal method on a dense mesh), or from the vacuum, to the lowest site found in a cell. Any electrons go to or from the middle of that method's gap. A real contact sets another Fermi level, and each eV higher adds the charge × 1 eV, so a negative energy needn't mean that the metal dissolves. A charge is the whole cell's, and needn't be the guest's oxidation state. Its images are corrected by Kumagai and Oba's scheme. Charges from −1 to +3 were tried. A learned potential relaxed over 100 starts in a cell, in its voids and its bonds, and at each charge r²SCAN relaxed the lowest few and some others. In cell 1 r²SCAN also started from low sites found there for Sn, Mg and Ir. In cell 2 r²SCAN also started from low sites found there for Ta, Ir and W. The guest replaces no atom, so a slow reaction with the film could end lower. A charge has values only if r²SCAN leaves no loose electron, hole or spin in the film in at least half of the cells, though the film's own bonds may take up or give a pair of electrons. A level under 0 or over the gap lies in a band. Two of the film's atoms count as bonded up to 0.33 Å over their covalent radii's sum, unless both are Si, Ge, B or P and they share two or more N, O or C neighbours. A bond is listed as broken or made only if their distance also changes by over 0.5 Å, and a metal's contacts with metals, Si or Ge aren't listed.", "stablest_charge_at_mid-gap": {"r²SCAN": "+1", "r²SCAN+rVV10": "+1", "PBEsol": "+1", "HSE06": "+1", "DD-PBE0": "+1"}, "its_mean_energy_of_solution_eV": {"from_its_crystal": {"r²SCAN": 1.86, "r²SCAN+rVV10": 1.72, "PBEsol": 1.82}, "from_the_free_atom": {"r²SCAN": -1.57, "r²SCAN+rVV10": -2.1, "PBEsol": -1.92, "HSE06": -1.14, "DD-PBE0": -1.23}}, "references'_moments_μB": {"the_free_atom": 1.0}, "mean_charge_levels_over_the_valence_edge_eV": {"r²SCAN": {"+3/+1": 0.74, "+1/−1": 2.51}, "r²SCAN+rVV10": {"+3/+1": 0.75, "+1/−1": 2.49}, "PBEsol": {"+3/+1": 0.59, "+1/−1": 2.21}, "HSE06": {"+3/+1": 1.44, "+1/−1": 3.41}, "DD-PBE0": {"+3/+1": 2.09, "+1/−1": 4.14}}, "methods_agree_on": {"the_stablest_charge": true, "the_sign_from_its_crystal": true, "the_sign_from_the_free_atom": true}, "by_charge": {"−1": {"mean_from_its_crystal_eV": {"r²SCAN": 2.11, "r²SCAN+rVV10": 1.98, "PBEsol": 2.12}, "mean_from_the_free_atom_eV": {"r²SCAN": -1.32, "r²SCAN+rVV10": -1.84, "PBEsol": -1.61, "HSE06": -0.21, "DD-PBE0": -0.09}, "r²SCAN_lowest_sites": {"cell 1": {"from_its_crystal_eV": 2.68, "charge_correction_in_that_eV": 0.15, "film's_bonds_changed": {"made": {"Hf–O": 1}}, "neighbours_Å": "O 2.47, Al 2.58, Hf 2.73, Hf 2.83, Hf 2.88", "guest's_Bader_charge_e": -0.6, "cell's_moment_μB": 0, "highest_filled_level": {"over_the_film's_valence_edge_eV": 1.23, "share_on_the_guest": 0.32}, "atoms_within_3.6_Å_of_the_guest_xyz": "O -1.60 1.62 -0.94; Al 0.14 1.95 -1.68; Hf 0.96 0.45 2.51; O 0.19 -2.43 1.30; Hf 1.05 -2.53 -0.71; O -0.51 -1.95 -2.00; O 0.00 0.61 -2.78; Hf 2.84 0.29 -0.35; O 2.26 1.43 1.18; O -2.34 -1.31 1.30; O -0.89 1.06 2.71; O 1.91 -1.02 -2.16; O 2.67 -1.70 0.23; O 2.15 1.88 -1.90; Al 0.31 -1.02 -3.30; O -0.11 3.48 -0.63; Al -3.25 1.13 -1.03"}, "cell 2": {"from_its_crystal_eV": 1.53, "charge_correction_in_that_eV": 0.16, "film's_bonds_changed": {"broken": {"Al–O": 9, "Hf–O": 8}, "made": {"Al–O": 12, "Hf–O": 6}}, "neighbours_Å": "Hf 2.79, Hf 2.81, Hf 3.14", "guest's_Bader_charge_e": -0.56, "cell's_moment_μB": 0, "highest_filled_level": {"over_the_film's_valence_edge_eV": 1.43, "share_on_the_guest": 0.45}, "atoms_within_3.6_Å_of_the_guest_xyz": "Hf 2.44 -0.75 -1.13; Hf 1.62 -0.70 2.18; O -2.25 -0.76 1.51; O 1.17 -0.04 -2.67; O -0.09 -2.16 2.11; O 1.81 1.40 2.03; O 2.08 -2.14 0.69; O -2.55 1.78 -0.15; Hf 0.15 -3.12 0.27; O 1.01 -2.42 -1.79; Al -2.76 0.89 1.36; O -1.84 -2.61 -0.42; O -0.45 2.90 1.32; O 2.70 1.37 -1.18; O -1.89 0.48 -2.69; Al 0.18 -1.43 -3.16; O 0.09 -0.02 3.51"}}}, "0": {"mean_from_its_crystal_eV": {"r²SCAN": 2.73, "r²SCAN+rVV10": 2.57, "PBEsol": 2.76}, "mean_from_the_free_atom_eV": {"r²SCAN": -0.7, "r²SCAN+rVV10": -1.24, "PBEsol": -0.97, "HSE06": 0.17, "DD-PBE0": 0.2}, "r²SCAN_lowest_sites": {"cell 1": {"from_its_crystal_eV": 3.24, "film's_bonds_changed": {"broken": {"Al–O": 11, "Hf–O": 6}, "made": {"Al–O": 3, "Hf–O": 6}}, "neighbours_Å": "O 2.39, O 2.39, O 2.46, O 2.53, Al 2.65, Hf 2.73", "guest's_Bader_charge_e": -0.18, "cell's_moment_μB": 1.0, "guest's_Hirshfeld_moment_μB": 0.36, "highest_filled_level": {"over_the_film's_valence_edge_eV": 2.87, "share_on_the_guest": 0.38}, "lowest_empty_level": {"over_the_film's_valence_edge_eV": 3.72, "share_on_the_guest": 0.37}, "atoms_within_3.6_Å_of_the_guest_xyz": "O -0.33 -1.71 -1.64; O -0.04 1.41 1.93; O 2.13 -0.97 -0.75; O -0.28 0.85 -2.37; Al 0.20 -0.30 2.62; Hf -2.08 1.18 1.33; Al 1.25 -2.46 -1.21; Al -2.03 -1.85 -1.24; O -1.76 -0.60 2.42; Al 0.53 2.46 -1.75; O 0.30 -2.11 2.27; O 0.11 3.13 -0.11; Al -1.99 1.30 -2.10; O 2.20 1.82 -1.40; O 2.06 -0.50 2.39; O -2.09 -2.47 0.37; O -2.52 2.00 -0.57; Al 0.18 -0.81 -3.25; O -2.80 -0.38 -1.93; Al -1.39 -2.45 2.04; Al 0.89 3.05 1.49; Hf 3.43 0.35 -0.82"}, "cell 2": {"from_its_crystal_eV": 2.22, "film's_bonds_changed": {"broken": {"Al–O": 9, "Hf–O": 8}, "made": {"Al–O": 12, "Hf–O": 5}}, "neighbours_Å": "O 2.39, Hf 2.85, Hf 2.95, Hf 3.56", "guest's_Bader_charge_e": -0.1, "cell's_moment_μB": 1.0, "guest's_Hirshfeld_moment_μB": 0.43, "highest_filled_level": {"over_the_film's_valence_edge_eV": 1.54, "share_on_the_guest": 0.43}, "lowest_empty_level": {"over_the_film's_valence_edge_eV": 2.4, "share_on_the_guest": 0.45}, "atoms_within_3.6_Å_of_the_guest_xyz": "O 2.04 0.96 -0.80; O -0.48 2.44 1.31; Hf 2.38 -1.11 -1.11; O -2.22 -1.11 1.49; O -2.56 1.39 -0.18; O 1.76 0.98 2.12; Hf 1.58 -1.10 2.24; O 1.15 -0.45 -2.68; Al -2.76 0.53 1.35; O 2.00 -2.43 0.67; O -1.82 0.08 -2.70; O -0.11 -2.53 2.10; O 0.94 -2.79 -1.76; Hf -0.01 1.70 3.07; O -1.82 -2.97 -0.43; O 0.00 -0.42 3.52; O 0.22 3.37 -1.10; Hf 0.11 -3.55 0.29; Hf 3.16 1.55 0.70"}}}, "+1": {"mean_from_its_crystal_eV": {"r²SCAN": 1.86, "r²SCAN+rVV10": 1.72, "PBEsol": 1.82}, "mean_from_the_free_atom_eV": {"r²SCAN": -1.57, "r²SCAN+rVV10": -2.1, "PBEsol": -1.92, "HSE06": -1.14, "DD-PBE0": -1.23}, "r²SCAN_lowest_sites": {"cell 1": {"from_its_crystal_eV": 2.07, "charge_correction_in_that_eV": 0.08, "film's_bonds_changed": {"broken": {"Al–O": 13, "Hf–O": 3}, "made": {"Al–O": 5, "Hf–O": 5}}, "neighbours_Å": "O 2.01, O 2.08, Al 2.54", "guest's_Bader_charge_e": 0.38, "cell's_moment_μB": 0, "highest_filled_level": {"over_the_film's_valence_edge_eV": 0.4, "share_on_the_guest": 0.5}, "atoms_within_3.6_Å_of_the_guest_xyz": "O 1.70 -0.84 -0.66; O -1.56 0.93 1.01; Al 2.14 1.36 -0.15; O -2.21 0.33 -1.56; O -1.98 -1.90 0.07; O -1.10 -0.93 2.57; Al -2.49 -0.75 1.46; O 2.72 0.32 1.23; O 1.32 2.68 0.67; Al -0.87 0.91 2.81; Al -2.72 1.53 -0.30; Al 1.64 -1.68 -2.19; Al 2.81 -1.42 0.71; O 2.09 1.68 -1.96; O 0.86 1.22 3.04; O 0.14 -1.45 -3.10; Al -3.16 -1.14 -1.07"}, "cell 2": {"from_its_crystal_eV": 1.65, "charge_correction_in_that_eV": 0.01, "film's_bonds_changed": {"broken": {"Al–O": 10, "Hf–O": 8}, "made": {"Al–O": 12, "Hf–O": 6}}, "neighbours_Å": "O 2.01, O 2.02, Al 2.64, Al 3.00", "guest's_Bader_charge_e": 0.3, "cell's_moment_μB": 0, "atoms_within_3.6_Å_of_the_guest_xyz": "O 0.01 -1.66 1.15; O -0.17 1.55 -1.29; Al 1.96 -0.62 -1.65; Al -1.36 2.37 -0.31; O 0.55 -1.67 -2.15; Al -1.30 -1.88 -1.94; O -2.73 1.29 -0.05; O -0.41 0.19 3.03; Al -1.32 -1.32 2.44; O -0.83 2.74 1.34; Al -0.37 0.88 -3.02; O 2.87 0.82 -1.15; O 2.78 -1.59 -0.30; O -1.68 -0.28 -2.73; O -2.84 -0.53 1.93; O -2.96 -1.68 -0.82; Al -0.98 1.82 2.84; Al -0.79 -3.40 0.69; Hf 2.00 -2.31 1.85; O 1.41 0.72 -3.19"}}}, "+2": {"mean_from_its_crystal_eV": {"r²SCAN": 3.68, "r²SCAN+rVV10": 3.49, "PBEsol": 3.46}, "mean_from_the_free_atom_eV": {"r²SCAN": 0.26, "r²SCAN+rVV10": -0.33, "PBEsol": -0.27, "HSE06": 0.66, "DD-PBE0": 0.55}, "r²SCAN_lowest_sites": {"cell 1": {"from_its_crystal_eV": 4.0, "charge_correction_in_that_eV": 0.34, "film's_bonds_changed": {"broken": {"Al–O": 12, "Hf–O": 6}, "made": {"Al–O": 3, "Hf–O": 7}}, "neighbours_Å": "O 2.05, O 2.07, O 2.21, O 2.41", "guest's_Bader_charge_e": 0.69, "cell's_moment_μB": 1.0, "guest's_Hirshfeld_moment_μB": 0.41, "highest_filled_level": {"over_the_film's_valence_edge_eV": -0.25, "share_on_the_guest": 0.27}, "lowest_empty_level": {"over_the_film's_valence_edge_eV": 0.7, "share_on_the_guest": 0.41}, "atoms_within_3.6_Å_of_the_guest_xyz": "O 0.05 1.26 1.62; O -0.25 -1.51 -1.40; O -0.13 0.91 -2.01; O 2.18 -0.82 -0.62; Al 0.29 -0.19 2.76; O 0.36 -1.90 2.14; Hf -2.11 1.30 1.49; Al -2.02 -1.76 -1.18; Al 1.39 -2.34 -1.11; O -1.69 -0.46 2.49; O -2.03 -2.32 0.45; Al -1.90 1.51 -2.01; O -2.33 2.14 -0.42; Al 0.65 2.68 -1.65; O -2.68 -0.22 -1.84; Al 0.27 -0.70 -3.18; O 2.28 2.00 -1.25; O 0.18 3.33 -0.04; O 2.13 -0.37 2.54; Al -1.35 -2.33 2.11"}, "cell 2": {"from_its_crystal_eV": 3.37, "charge_correction_in_that_eV": 0.34, "film's_bonds_changed": {"broken": {"Al–O": 9, "Hf–O": 8}, "made": {"Al–O": 13, "Hf–O": 5}}, "neighbours_Å": "O 1.99, O 2.07, O 2.20, O 2.47, Hf 3.03", "guest's_Bader_charge_e": 0.75, "cell's_moment_μB": 1.0, "guest's_Hirshfeld_moment_μB": 0.43, "highest_filled_level": {"over_the_film's_valence_edge_eV": 0.22, "share_on_the_guest": 0.38}, "lowest_empty_level": {"over_the_film's_valence_edge_eV": 1.28, "share_on_the_guest": 0.42}, "atoms_within_3.6_Å_of_the_guest_xyz": "O 0.26 -1.84 0.70; O -0.23 2.01 -0.44; O -1.06 0.93 1.69; O 0.48 -1.46 -1.94; O 1.23 -0.25 2.56; Hf 2.74 0.33 1.25; Hf -2.26 1.99 0.40; O -3.06 -0.05 0.23; Hf 1.78 -2.53 -0.57; Al 1.36 2.88 -0.30; O 1.92 2.29 1.24; Al -0.58 2.58 -2.17; O -2.26 2.18 -1.72"}}}, "+3": {"mean_from_its_crystal_eV": {"r²SCAN": 5.15, "r²SCAN+rVV10": 4.94, "PBEsol": 4.75}, "mean_from_the_free_atom_eV": {"r²SCAN": 1.72, "r²SCAN+rVV10": 1.12, "PBEsol": 1.02, "HSE06": 1.88, "DD-PBE0": 1.74}, "r²SCAN_lowest_sites": {"cell 1": {"from_its_crystal_eV": 5.4, "charge_correction_in_that_eV": 0.94, "film's_bonds_changed": {"broken": {"Al–O": 13, "Hf–O": 2}, "made": {"Al–O": 7, "Hf–O": 4}}, "neighbours_Å": "O 1.95, O 2.02, O 2.05, O 2.31, O 2.60", "guest's_Bader_charge_e": 1.18, "cell's_moment_μB": 0, "lowest_empty_level": {"over_the_film's_valence_edge_eV": 1.42, "share_on_the_guest": 0.42}, "atoms_within_3.6_Å_of_the_guest_xyz": "O 0.85 1.74 -0.23; O -1.43 1.00 1.02; O 1.80 -0.72 -0.67; O -1.61 -1.65 0.10; O -2.05 0.46 -1.53; Al 2.53 1.17 -0.44; O -0.91 -0.85 2.58; Al -2.38 -0.58 1.57; Al -0.69 0.97 2.85; Al -2.64 1.63 -0.29; O 2.95 0.38 1.16; Al 1.84 -1.62 -2.21; Al -2.96 -1.02 -1.05; O 1.06 1.27 2.89; O 0.32 -1.38 -3.07; Al 3.07 -1.34 0.71"}, "cell 2": {"from_its_crystal_eV": 4.91, "charge_correction_in_that_eV": 0.89, "film's_bonds_changed": {"broken": {"Al–O": 10, "Hf–O": 8}, "made": {"Al–O": 13, "Hf–O": 5}}, "neighbours_Å": "O 1.95, O 1.99, O 2.06, O 2.06, Hf 3.23", "guest's_Bader_charge_e": 1.11, "cell's_moment_μB": 0, "lowest_empty_level": {"over_the_film's_valence_edge_eV": 1.31, "share_on_the_guest": 0.39}, "atoms_within_3.6_Å_of_the_guest_xyz": "O 0.32 -1.78 0.73; O -0.84 0.86 1.59; O -0.10 2.00 -0.48; O 0.46 -1.07 -1.70; O 1.38 -0.18 2.55; O -2.97 0.01 0.25; Hf -2.15 2.06 0.38; Hf 1.95 -2.39 -0.54; Hf 2.93 0.45 1.28; Al 1.44 2.98 -0.29; O 2.04 2.39 1.22; Al -0.47 2.69 -2.19; O -2.29 -1.53 -2.19; Al -0.81 -2.56 -2.27; O -2.15 2.27 -1.72"}}}}, "doubts": ["Some of these results are doubtful; see the notes after them."], "notes_on_the_results": {"doubts": ["At charge −1 in cell 2, the film ends 0.13 eV lower in r²SCAN once the guest is taken out again, and that gain isn't counted.", "At charge 0 in cell 1, the film ends 0.92 eV lower in r²SCAN once the guest is taken out again, and that gain isn't counted.", "At charge 0 in cell 2, the film ends 0.13 eV lower in r²SCAN once the guest is taken out again, and that gain isn't counted.", "At charge +1 in cell 1, the film ends 1.15 eV lower in r²SCAN once the guest is taken out again, and that gain isn't counted.", "At charge +1 in cell 2, the film ends 0.13 eV lower in r²SCAN once the guest is taken out again, and that gain isn't counted.", "At charge +2 in cell 1, the film ends 0.92 eV lower in r²SCAN once the guest is taken out again, and that gain isn't counted.", "At charge +3 in cell 1, the film ends 1.15 eV lower in r²SCAN once the guest is taken out again, and that gain isn't counted.", "At charge +3, the cells' sites rank quite differently in PBEsol than in r²SCAN, so the mean there is probably too high, and its levels unsure."]}, "run_times": ["the guest's starting places, by geometry alone, 2 runs: 7 to 8 s each on 4 vCPUs (AMD EPYC 9755).", "relaxations with a learned potential, and not DFT, 20 runs (113 atoms): 4 to 32 s each on one shared H100.", "relaxations at each charge, in r²SCAN at the searches' cutoff, in our DFT code, 2 runs (113 atoms): 129 to 139 s each on one H100.", "relaxations at each charge, in r²SCAN at the searches' cutoff, in our DFT code, 11 runs (113 atoms): 220 to 1,211 s each on 4 vCPUs (AMD EPYC, AMD EPYC 9755).", "relaxations of the film with the guest taken out, in r²SCAN at the searches' cutoff, in our DFT code, 12 runs (112 atoms): 60 to 568 s each on 4 vCPUs (AMD EPYC 9755).", "single points in r²SCAN, with the search for lower states, in our DFT code, 12 runs (112 atoms): 64 to 469 s each on 8 vCPUs (AMD EPYC 9755).", "single points in r²SCAN, then r²SCAN+rVV10, then PBEsol, with the search for lower states, in our DFT code, 12 runs (112 to 113 atoms): 82 to 334 s each on 8 vCPUs (AMD EPYC, AMD EPYC 9755).", "single points in HSE06, then DD-PBE0, with the search for lower states, in our DFT code, 2 runs (112 atoms): 20 to 22 s each on one H200.", "single points in HSE06, then DD-PBE0, with the search for lower states, in our DFT code, 10 runs (113 atoms): 20 to 51 s each on one H100.", "the free atom in r²SCAN, in our DFT code (1 atoms): 26 s on 8 vCPUs (AMD EPYC).", "the free atom in r²SCAN+rVV10, in our DFT code (1 atoms): 33 s on 8 vCPUs (AMD EPYC).", "the free atom in PBEsol, in our DFT code (1 atoms): 16 s on 8 vCPUs (AMD EPYC).", "the free atom in HSE06, in our DFT code (1 atoms): 22 s on 8 vCPUs (AMD EPYC).", "the free atom in DD-PBE0, in our DFT code (1 atoms): 97 s on 8 vCPUs (Intel Xeon).", "the guest's own crystal, relaxed in r²SCAN, in our DFT code (1 atoms): 10 s on 8 vCPUs (AMD EPYC).", "the guest's own crystal, relaxed in r²SCAN+rVV10, in our DFT code (1 atoms): 11 s on 8 vCPUs (AMD EPYC).", "the guest's own crystal, relaxed in PBEsol, in our DFT code (1 atoms): 8 s on 8 vCPUs (AMD EPYC)."]}